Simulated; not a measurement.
{"formula": "YSn4", "space_group": "Imma", "property": "plasma frequency and Fermi velocity", "method": {"name": "r²SCAN", "program": "The DFT code and BoltzTraP2 26.3.1", "known_error": "In our tests on 28 metals, its plasma frequencies missed the measured ones by 13% in the median and were mostly too high, most of all in the magnets Fe and FeSn, at 1.7 and 2.6 times the measured."}, "notes": ["BoltzTraP2 interpolated the bands from 2349 irreducible k-points. The sums over the Fermi surface are at 300 K, without spin–orbit coupling. The plasma frequency is Drude's, unscreened. All electrons are taken to have one mean free path λ, which isn't calculated. Correlations that make electrons heavier are left out.", "The remaining notes are on the crystal's structure and ground state.", "r²SCAN puts grey tin, the reference for Sn, about 0.1 eV per atom too far below white tin, the metal (against the real difference in Mehl et al., arXiv:2010.07168). So a metal's formation energy can be about 0.1 eV too high for each Sn atom, as our fit to measured intermetallics also finds, with a wide scatter. That changes its energy above the hull only where elemental Sn is a competing phase."], "structure": {"cell": {"a": 4.492, "b": 6.441, "c": 18.457}, "sites": [["Y", "4e", 0, 0.25, 0.4101], ["Sn", "4a", 0, 0, 0], ["Sn", "4e", 0, 0.25, 0.5967], ["Sn", "8h", 0, 0.0096, 0.8079]], "relaxed_in": "r²SCAN", "starting_structure": "a calculated one from the Alexandria database"}, "values": {"plasma_frequency_eV": 4.79, "rms_fermi_velocity_1e5_m_per_s": 7.29, "resistivity_times_mean_free_path_1e-16_ohm_m2": 17.2, "lowest_plasma_frequency_eV": 4.69, "highest_plasma_frequency_eV": 4.96, "resistivity_times_mean_free_path_along_best_axis_1e-16_ohm_m2": 16.2, "resistivity_times_mean_free_path_along_worst_axis_1e-16_ohm_m2": 18.4}, "ground_state": {"method": "r²SCAN", "program": "dft", "energy_above_hull_meV_per_atom": 109, "magnetic_order": "none"}, "notes_on_the_results": {"notes": ["The plasma frequency is 4.96 eV along b, 4.71 along c and 4.69 along a, with a root mean square of 4.79. On their own k-mesh, these sums have 0.44 states per eV and atom at the Fermi level.", "The resistivity times λ is 16.2 × 10⁻¹⁶ Ω m² along b, 17.4 along a and 18.4 along c, with a harmonic mean of 17.2."]}, "run_times": {"this_property": ["r²SCAN single point with band energies, 10 runs (10 atoms, 200 k-points): from 11 s (bands at 59 k-points) to 47 s (bands at 1,174 k-points) on 16 vCPUs (AMD EPYC), summing to 3.7 min.", "BoltzTraP2, band interpolation and Boltzmann transport, 5 runs (10 atoms, 6 bands): from 7 s (59 irreducible k-points) to 36 s (2,349 irreducible k-points) on 4 vCPUs (AMD EPYC), summing to 72 s.", "Together these used 64 vCPU-minutes."]}}